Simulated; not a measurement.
{"formula": "SrAgSeBr", "space_group": "R-3m", "property": "refractive index and optical absorption", "method": {"name": "r²SCAN+rVV10 by independent particles, moved to HSE06's gap, without excitons, local fields, phonons or spin–orbit coupling", "program": "dft", "known_error": "In our tests on 54 crystals with direct gaps over 1.2 eV, it missed the refractive index measured below the gap by 3% on average, while Abbe numbers were about a quarter too high, and absorption near the edge was often only half the measured."}, "notes": ["Local fields would lower the index and the absorption most for light polarised perpendicular to its layers. In our tests on four layered semiconductors, that index less the one within the layers was 0.2 to 0.6 too high, so a large birefringence may be half the real one, and a small one many times too small or of the wrong sign.", "The onsets share the error of HSE06's gap. In our tests on 80 compounds of Cu or Ag, HSE06 missed the measured gap by 0.35 eV on average, and was usually too narrow.", "The remaining notes are on the crystal's structure and ground state.", "r²SCAN+rVV10 puts Cu's and Ag's filled d levels too high, so such a compound's gap is typically 0.6 to 1.1 eV too narrow, and can close."], "caution": "Some of these results are doubtful; see the notes after them.", "structure": {"cell": {"a": 4.451, "c": 40.036}, "sites": [["Ag", "6c", 0, 0, 0.1881], ["Sr", "6c", 0, 0, 0.4102], ["Se", "6c", 0, 0, 0.12], ["Br", "6c", 0, 0, 0.2965]], "relaxed_in": "r²SCAN+rVV10", "starting_structure": "a calculated one from the Alexandria database"}, "values": {"refractive_index_at_long_wavelengths": 2.18, "electronic_permittivity": 4.77, "refractive_index_at_589_nm": 2.32, "refractive_index_at_589_nm_by_polarisation": {"across c": 2.35, "along c": 2.28}, "birefringence_at_long_wavelengths": 0.03, "birefringence_at_589_nm": 0.062, "abbe_number": null, "onset_of_direct_absorption_at_1_per_μm_eV": 2.51, "onset_above_band_gap_eV": 0.02, "onset_of_direct_absorption_at_10_per_μm_eV": 3.67, "direct_absorption_at_589_nm_per_μm": 0, "efficiency_of_an_ideal_solar_cell_0.5_μm_thick_by_direct_absorption_percent": 12.1}, "ground_state": {"method": "r²SCAN+rVV10", "program": "dft", "energy_above_hull_meV_per_atom": 36, "magnetic_order": "none"}, "notes_on_the_results": {"notes": ["Every transition is moved up by 0.58 eV, which makes the least direct gap 2.49 eV, as in HSE06. That is also its band gap.", "The transition across r²SCAN+rVV10's least direct gap, at Γ, is allowed: its Kane energy 2|p|²/m is 3.07 eV, as a mean over polarisations (4.6 across c and 0.00 along c). That is summed over the 2 transitions within about 0.03 eV of the lowest.", "Some polarisation reaches 1 per μm at 2.50 eV, and at 2.58 eV all of them do, a spread of 0.08 eV. By axis, it is first reached at 2.50 eV across c and 2.58 eV along c.", "Up to 9 eV, the mean ε₂, smoothed by 0.1 eV, has peaks of 5.6 at 5.0 eV, 7.1 at 6.7 eV and 5.5 at 7.7 eV.", "The mean index rises by 0.2209 from 656 to 486 nm, for an Abbe number of 6.0, which doesn't count, since the crystal absorbs at or near those wavelengths.", "Sunlight (AM1.5G) offers 6.3 mA/cm² above the band gap of 2.49 eV, of which a film 500 nm thick on a mirror, with no reflection at its front, absorbs 6.0. With only the radiative loss of a perfect absorber with that gap, a film's efficiency would be 12.1%.", "Spin–orbit coupling, which is left out, narrows the band gap by 0.09 eV, and may move the onsets by as much."]}, "run_times": {"this_property": ["HSE06 single point with band energies (8 atoms, 49 k-points, bands at 3 k-points): 29 s on 16 vCPUs (Intel Xeon).", "r²SCAN+rVV10 single point with independent-particle optics (8 atoms, 100 k-points, 103 bands, k·p interpolation between the k-points): 41 s on 4 vCPUs (Intel Xeon).", "r²SCAN+rVV10 single point with independent-particle optics (8 atoms, 100 k-points, 1 k-point for the optics, 26 empty bands): 27 s on 4 vCPUs (Intel Xeon).", "Together these used 12 vCPU-minutes."]}}